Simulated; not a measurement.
{"formula": "Ce3Pu2O9", "space_group": "I-4m2", "property": "relaxed structure and formation energy", "method": {"name": "r²SCAN+U (U = 1 eV on Ce and 1 eV on Pu)", "program": "dft", "known_error": "On 18 oxides and halides of Np and Pu in our tests, each left out of the fit of its elements' energies, it missed measured formation enthalpies by 0.04 eV per atom on average, but, partly against estimated enthalpies, it put some halides 0.05 to 0.27 too low. Its competing phases and elements may have used any of our builds. Put on one zero, their energies agreed within 0.13 meV per atom in nine of ten, but about one magnetic run in fifty ended in another state."}, "notes": ["A learned potential took the relaxation's first steps, and DFT finished it. No distortion of lower symmetry was looked for, except any that an order of spins or orbitals brings, so the crystal may be unstable against one.", "The values with spin–orbit coupling rest on a further run, with no atom moved and the spins started along c. All the others leave it out.", "The hull is built from a list of measured and predicted phases of these elements, in the same method. Most of those were relaxed by a learned potential and then loosely by DFT, which in a few left the potential's cell as it was.", "The energies of the metals with a U, and of O₂, F₂ and Cl₂, each have a shift that is fitted to measured formation enthalpies.", "The density takes Pu's mass number as 244.", "A label such as Ce1 counts that element's sites, in the structure's order.", "The formation energy is relative to Ce's fitted energy, Pu's fitted energy and O₂'s fitted energy.", "The moments on plutonium are the spins alone, without the orbital moment, which opposes the spin and is usually as large or larger. The real moments on plutonium, and their order, may be quite different, or they may vanish. With five 5f electrons plutonium's real moment is about 1 μB at most, and with six it is zero, so a larger spin here doesn't mean a larger real moment.", "Plutonium has no stable isotope, so this crystal is radioactive.", "The formation energy isn't corrected for spin–orbit coupling.", "r²SCAN+U can choose the wrong magnetic order, or give one to a crystal that really has none."], "caution": "Some of these results are doubtful; see the notes after them.", "structure": {"cell": {"a": 3.874, "c": 27.298}, "sites": [["Ce", "2a", 0, 0, 0], ["Ce", "4e", 0, 0, 0.4014], ["Pu", "4e", 0, 0, 0.1955], ["O", "2c", 0, 0.5, 0.25], ["O", "4f", 0, 0.5, 0.0473], ["O", "4f", 0, 0.5, 0.1472], ["O", "4f", 0, 0.5, 0.5525], ["O", "4f", 0, 0.5, 0.656]], "relaxed_in": "r²SCAN+U (U = 1 eV on Ce and 1 eV on Pu)", "before_relaxation": {"source": "a calculated one from the Alexandria database", "space_group": "I-4m2", "cell": {"a": 3.879, "c": 27.186}, "sites": [["Ce", "2a", 0, 0, 0], ["Ce", "4e", 0, 0, 0.4008], ["Pu", "4e", 0, 0, 0.1964], ["O", "2c", 0, 0.5, 0.25], ["O", "4f", 0, 0.5, 0.0476], ["O", "4f", 0, 0.5, 0.1487], ["O", "4f", 0, 0.5, 0.554], ["O", "4f", 0, 0.5, 0.6594]]}}, "values": {"formation_energy_eV_per_atom": -3.656, "energy_above_hull_meV_per_atom": 76, "band_gap_eV": 0.0, "states_at_fermi_level_per_eV_per_atom": 0.46, "unenhanced_sommerfeld_coefficient_mJ_per_K2_per_mol_of_atoms": 1.08, "density_g_per_cm3": 8.53, "volume_Å3_per_atom": 14.63, "magnetic_order": "ferromagnetic", "kind_of_order_is_decided_in_this_method": false, "net_moment_μB_per_formula_unit": 10.0, "band_gap_with_spin_orbit_eV": 0.0, "states_at_fermi_level_with_spin_orbit_per_eV_per_atom": 0.51, "dimensions_of_bonding": 3, "is_polar": false, "nearest_neighbours_Å": {"Pu–O": 2.22, "Ce–O": 2.31}, "neighbours": {"Ce1 and Ce2": "8 O at 2.31 to 2.49 Å [CeO₈ cube]", "Pu": "6 O (2 at 2.22, 2 at 2.34 and 2 at 2.44 Å)", "O1": "4 Pu at 2.44 Å", "O2 and O4": "4 Ce at 2.31 to 2.41 Å", "O3 and O5": "2 Pu at 2.22 to 2.34 Å and 2 Ce at 2.35 to 2.49 Å"}, "shortest_distances_of_other_pairs_Å": {"Ce–Pu": 3.81, "Ce–Ce": 3.84, "Pu–Pu": 3.87}, "lowest_mixture_of_other_formulas": [{"formula": "Ce6PuO12", "space_group": "R-3", "share_of_atoms": 0.679, "formation_energy_eV_per_atom": -3.789, "structure_is_from": "Alexandria"}, {"formula": "PuO2", "space_group": "Fm-3m", "share_of_atoms": 0.321, "formation_energy_eV_per_atom": -3.613, "structure_is_from": "the Materials Project"}], "energy_above_that_mixture_meV_per_atom": 76}, "notes_on_the_results": {"notes": ["The states at the Fermi level are averaged over about 0.1 eV. Its bands overlap so little that this average may be what gives it most of them, so they and the Sommerfeld coefficient are only rough.", "Through its 8 O, Ce1 shares edges with 12 Ce. Through its 8 O, Ce2 shares edges with 8 Ce and 4 Pu. Through its 6 O, Pu shares edges with 4 Ce and 2 Pu, and corners with 6 Pu (Pu–O–Pu 112 to 122°).", "Another structure of this formula, one built by analogy in space group Cm, lies 45 meV per atom below the crystal. That structure has a formation energy of −3.701 eV per atom and 14.8 Å³ per atom, and is listed with 14 atoms in its primitive cell. On its own mesh of k-points, that structure's gap is zero in r²SCAN+U (a full calculation may find another magnetic order, and a gap that differs by about 1 eV).", "The magnetic order is undecided, since the lowest states are too close to rank with confidence.", "An order of the f orbitals shifts atoms by up to 0.02 Å, which is averaged out in the structure that is given.", "Occupations of the f shells' natural orbitals, out of 1 for each spin, with U = 1 eV on Ce and 1 eV on Pu: Ce1, majority 0.14, 0.08, 0.07 × 2, 0.04 × 2, 0.03 and minority 0.13, 0.06 × 3, 0.03 × 3; Ce2, majority 0.27, 0.12, 0.06, 0.05, 0.03 × 3 and minority 0.11, 0.04 × 3, 0.03 × 3; Pu, majority 0.99 × 2, 0.98, 0.97, 0.72, 0.12, 0.08 and minority 0.08, 0.04 × 2, 0.03, 0.02 × 3. These 5f orbitals are found without spin–orbit coupling, which would mix them, so the real states are combinations of them.", "The electrons with a U may settle in several states, and this is the lowest that a search found in this cell. The orbitals with a U have less symmetry than the starting structure, and the atoms were free to follow.", "Any gap is under 0.05 eV, as the valence and conduction bands touch or nearly do. They are at most 0.01 eV apart.", "The crystal comes out as a metal with its U, which suits insulators: a U favours moments, and an order of charges or orbitals that would open a gap can be missed."]}, "run_times": {"relaxation_and_ground_state": ["The learned potential PET-OMat, first guess at the structure, which DFT may not use (14 atoms): 6 s on 4 vCPUs (AMD EPYC).", "r²SCAN+U single point, 6 runs (14 atoms, spin-polarised): from 39 s (32 k-points, light settings) to 5.7 min (50 k-points) on 4 vCPUs, summing to 16 min.", "r²SCAN+U single point, 13 runs (spin-polarised, light settings): from 1.8 min (14 atoms, 144 k-points) to 21 min (28 atoms, 72 k-points) on 16 vCPUs, summing to 1.7 h.", "r²SCAN+U single point, 4 runs (56 atoms, spin-polarised): from 16 min (36 k-points, light settings) to 2.0 h (144 k-points) on 32 vCPUs (Intel Xeon), summing to 3.2 h.", "r²SCAN+U search for the lowest filling of the orbitals, 3 runs (14 atoms, spin-polarised, light settings): from 38 s (15 k-points) to 16 min (25 k-points) on 4 vCPUs, summing to 22 min.", "r²SCAN+U relaxation, 8 runs (spin-polarised): from 6.9 min (28 atoms, 100 k-points, 2 steps) to 66 min (28 atoms, 100 k-points, 18 steps) on 16 vCPUs (Intel Xeon), summing to 3.7 h.", "r²SCAN+U single point, with its SCF unconverged (56 atoms, 36 k-points, spin-polarised, light settings): 23 min on 16 vCPUs (Intel Xeon).", "r²SCAN+U single point, with its SCF unconverged (56 atoms, 144 k-points, spin-polarised): 43 min on 32 vCPUs (Intel Xeon).", "r²SCAN+U relaxation, with its SCF unconverged (56 atoms, 50 k-points, spin-polarised): 33 min on 16 vCPUs (Intel Xeon).", "r²SCAN+U relaxation, unfinished (56 atoms, 50 k-points, spin-polarised): 5.0 h on 32 vCPUs (Intel Xeon).", "r²SCAN+U single point, out of memory (56 atoms, 144 k-points, spin-polarised): 3 s on 32 vCPUs (Intel Xeon).", "r²SCAN+U single point with band energies, 2 runs (14 atoms, 576 k-points, spin-polarised): 6.2 min (bands at 321 k-points) and 11 min (bands at 68 k-points) on 16 vCPUs.", "r²SCAN+U single point with density of states (14 atoms, 128 k-points, 1,024-point k-mesh for the density of states, spin-polarised): 94 s on 16 vCPUs (AMD EPYC).", "r²SCAN+U+SOC single point with density of states (14 atoms, 128 k-points, 1,024-point k-mesh for the density of states): 88 min on 16 vCPUs (Intel Xeon).", "Together these used 418 vCPU-hours."]}}